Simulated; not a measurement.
{"formula": "Co2CrSi", "space_group": "Fm-3m", "property": "optical response and colour of a metal", "method": {"name": "r²SCAN", "program": "dft", "known_error": "In our tests on 21 metals, its reflectance near 633 nm missed the measured one by 4 percentage points in the median, but by 19 to 28 in copper, TiN and AuAl₂, and in an earlier test by 38 in VN."}, "notes": ["The spectrum is that of independent particles, without local fields or spin–orbit coupling. The free electrons' damping isn't calculated, but taken as 0.1 eV. The transitions between bands are smeared by 0.1 eV, and their lifetimes, which would smooth peaks and dips, are left out.", "A reflectance is a flat surface's at normal incidence, and the colour is that of its mirror reflection in daylight. They and ε are means over polarisations. The film is free-standing and has that mean ε, and the sunlight is AM1.5G. The sphere is far smaller than the wavelength, and a value for a range is a mean over photon energy.", "These are the figures of the magnetic order that is given, and can change much with that order. The plasma energy and colour can be far off if the moments are false.", "The lowest plasmon is taken as the first energy at which ε₁ rises through zero with an ε₂ under 2, or under 5 if that zero is sharp. The strongest peak of energy loss can lie far higher. Over 8 eV ε₁ often grazes zero, so the plasmon can be many eV wide, and another zero could have counted. Its energy hasn't been tested against measurement.", "The remaining notes are on the crystal's structure and ground state.", "r²SCAN can give a metal moments that are too large, or that the real one lacks, and can choose the wrong order."], "values": {"unscreened_plasma_energy_of_free_electrons_eV": 3.06, "lowest_plasmon_eV": 21.39, "interband_onset_eV": null, "reflectance_percent": {"450 nm": 54, "550 nm": 46, "633 nm": 44, "650 nm": 44}, "permittivity_at_633_nm": {"ε1": 17, "ε2": 14}, "interband_ε2": {"0.5 eV": 23, "0.75 eV": 25, "1 eV": 23, "1.25 eV": 16, "1.5 eV": 11, "2 eV": 14, "3 eV": 28, "5 eV": 9.2}, "colour_CIELAB": {"L*": 74, "a*": 2, "b*": -7, "C*": 7}, "sunlight_absorbed_by_an_opaque_piece_percent": 52, "daylight_through_a_10_nm_film_percent": 24, "absorption_of_a_small_sphere_in_water_um2_per_um3": {"400 to 700 nm": 6.2, "700 to 1350 nm": 4.9}, "mean_interband_ε2_from_800_to_2500_nm": 20}, "structure": {"cell": {"a": 5.589}, "sites": [["Co", "8c", 0.25, 0.25, 0.25], ["Cr", "4a", 0, 0, 0], ["Si", "4b", 0.5, 0.5, 0.5]], "relaxed_in": "r²SCAN", "starting_structure": "a calculated one from the Open Quantum Materials Database"}, "ground_state": {"method": "r²SCAN", "program": "dft", "energy_above_hull_meV_per_atom": 0, "magnetic_order": "ferromagnetic"}, "notes_on_the_results": {"notes": ["The mean ε₁ first rises through zero at 0.54 eV, but with an ε₂ of 28 that is too damped to count as a plasmon. The lowest zero that is sharp, or has little loss, is the plasmon at 21.39 eV.", "Up to 8 eV, the mean ε₂ of the transitions between bands has local peaks of 32 at 3.4 eV and 8.0 at 6.6 eV. It is already over 1 at 0.3 eV, the lowest energy that is looked at, so no onset is given. A clear window, in which it stays under 1 just above the plasmon, is looked for only where the plasmon lies under 5 eV.", "Between 0.5 and 5 eV, a small sphere of it in water absorbs with its most prominent peak at 1.33 eV, where its cross-section for each volume is 6.0 μm² per μm³ and ε is 8.1 + 14i. By 5 eV that cross-section has risen further, to 56. The sphere's plasmon needs ε₁ near −3.5 and a small ε₂."]}, "run_times": {"this_property": ["r²SCAN single point with independent-particle optics (4 atoms, 17×17×17 k-mesh, 61 bands, k·p interpolation between the k-points, spin-polarised): 46 s on 4 vCPUs (AMD EPYC)."]}}